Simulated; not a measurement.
{"formula": "Cu4Au3", "space_group": "Immm", "property": "Bader charges", "method": {"name": "r²SCAN, with Bader's analysis of the density", "program": "our DFT code", "known_error": "In our tests on over 100 crystals, our DFT code's and VASP's mean charges of an element differed by 0.01 e in the median, and by about 0.3 e at most, in perchlorates, where our DFT code's match a calculation with all the electrons."}, "notes": ["Sites are numbered by element in the order of the structure's list, and are given only where an element's atoms differ by 0.05 e or more.", "A Bader charge is not an oxidation state: in a salt it's usually smaller, and in an alloy it also counts how the atoms share the space.", "Our own script averages the atoms' charges, and gives any maximum of the density on a bond between two like atoms of a non-metal or metalloid to those atoms.", "Electrons between the atoms, as in an electride, count as an atom's unless the density has a maximum there.", "The values leave out spin–orbit coupling."], "structure": {"cell": {"a": 2.785, "b": 3.594, "c": 19.749}, "sites": [["Cu", "4i", 0, 0, 0.281], ["Cu", "4i", 0, 0, 0.4267], ["Au", "2a", 0, 0, 0], ["Au", "4i", 0, 0, 0.1468]], "relaxed_in": "r²SCAN", "starting_structure": "a calculated one from the Alexandria database"}, "values": {"mean_charges_e": {"Cu": 0.29, "Au": -0.39}, "charges_of_unlike_sites_e": {"Cu1": 0.24, "Cu2": 0.35}, "mean_basin_volumes_Å3": {"Cu": 11.2, "Au": 18.0}}, "ground_state": {"method": "r²SCAN", "program": "our DFT code", "energy_above_hull_meV_per_atom": 4, "magnetic_order": "none"}, "run_times": {"this_property": ["Our DFT code, r²SCAN single point with Bader charges (7 atoms, 880 k-points): 37 s on 4 vCPUs (AMD EPYC)."]}}